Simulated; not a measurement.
{"formula": "Rb3WF6", "space_group": "P4/mnc", "property": "effective masses", "method": {"name": "r²SCAN+U without spin–orbit coupling or phonons, as the bare bands' conductivity masses, averaged over each edge's carriers at 300 K", "program": "The DFT code and BoltzTraP2 26.3.1"}, "notes": ["A carrier's mass is the harmonic mean over directions.", "The distance to the next band is the least at one k-point, among the states within 0.1 eV of the edge.", "A density-of-states mass is that of one band with both spins which would hold as many carriers.", "Spin–orbit coupling on its heavy atoms can change the masses markedly.", "The moments are held in their order, which a real crystal may have lost at 300 K. Another order, even of nearly the same energy, can halve or double a heavy mass.", "Values are capped at 50 mₑ. A heavier mass is only rough, and the interpolation's noise can make it far too light.", "These masses can depend strongly on the U, and with the same U two codes differed by a quarter in one of our tests. Real carriers in such a crystal may hop as small polarons, which are left out.", "The remaining notes are on the crystal's structure and ground state.", "The gap in r²SCAN+U may be too narrow, but a U on Mo or W can also open a gap in a crystal that is really a metal.", "The magnetic orders were compared without spin–orbit coupling, which is strong on W, and can change which is lowest.", "r²SCAN+U can choose the wrong magnetic order, or give one to a crystal that really has none."], "caution": "Some of these results are doubtful; see the notes after them.", "values": {"electron_mass_mₑ": 0.51, "electron_masses_by_direction_mₑ": {"in the ab plane": 0.51, "along c": 0.53}, "electron_density_of_states_mass_mₑ": 0.32, "effective_density_of_conduction_states_at_300_K_per_cm3": 4.6e+18, "conduction_bottom_at": "Γ", "distance_to_the_next_conduction_band_of_its_spin_eV": 1.46, "distance_to_the_conduction_bottom_of_the_other_spin_eV": 0.27, "hole_mass_mₑ": 34, "hole_masses_by_direction_mₑ": {"in the ab plane": 24, "along c": "over 50"}, "hole_density_of_states_mass_mₑ": 22, "effective_density_of_valence_states_at_300_K_per_cm3": 2.5e+21, "valence_top_at": "A", "distance_to_the_next_valence_band_of_its_spin_eV": 0.0, "distance_to_the_valence_top_of_the_other_spin_eV": "over 3"}, "structure": {"cell": {"a": 6.433, "c": 9.494}, "sites": [["Rb", "2a", 0, 0, 0], ["Rb", "4d", 0, 0.5, 0.25], ["W", "2b", 0, 0, 0.5], ["F", "4e", 0, 0, 0.2805], ["F", "8h", 0.2076, 0.3629, 0]], "relaxed_in": "r²SCAN+U (U = 3 eV on W)", "starting_structure": "a calculated one from the Alexandria database"}, "ground_state": {"method": "r²SCAN+U", "program": "dft", "energy_above_hull_meV_per_atom": 13, "magnetic_order": "ferromagnetic", "kind_of_order_is_decided_in_this_method": false}, "notes_on_the_results": {"notes": ["Holes, whose edge lies at A: 24.1 mₑ in the ab plane and 250 along c, with a harmonic mean of 34.5. Their density-of-states mass, that of one band with both spins which would hold as many carriers as all their valleys do, is 21.7 mₑ. Two bands of one spin meet at the edge, to within 5 meV. The other spin's edge lies about 3.95 eV lower.", "The remaining notes are on the crystal's structure and ground state.", "The lowest calculated mixture of competing phases rests on the fitted energy of W, with which that metal's compounds are usually off by 0.1 eV for each of its atoms, and seldom by over 0.3. Alloys and other metal-rich compounds of W are left out in r²SCAN+U, and one of them might lower the mixture.", "The magnetic order is undecided, since the lowest states are too close to rank with confidence.", "The gap depends on the order: in r²SCAN+U and on the same k-points, another state, with opposed spins and no net moment, has a gap that is 0.12 eV wider."], "on_the_method": {"known_error": "We have no test on magnets or on bands as narrow as its holes', whose masses depend strongly on the functional and the U, and whose real carriers often hop as small polarons."}}, "run_times": {"this_property": ["r²SCAN+U single point with band energies, 6 runs (20 atoms, 96 k-points, spin-polarised): from 18 s (bands at 24 k-points) to 1.8 min (bands at 320 k-points) on 16 vCPUs (Intel Xeon), summing to 4.6 min.", "BoltzTraP2, band interpolation and Boltzmann transport (20 atoms, 8 bands, 131 irreducible k-points): 3 s on 4 vCPUs (Intel Xeon).", "Together these used 74 vCPU-minutes."]}}